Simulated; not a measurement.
{"series": "A free film of ZrO2 with faces that come from the fluorite cube's {110}, 7 layers of cations thick, at its crystal's own lattice, bare", "what_changes": "the phase and its face", "about": "These values are gathered from the members' own records, and the series may have further members that aren't given here. A pair of members is compared in the methods that have both. The methods disagree on it if two put it in opposite orders, each by more than any stated margin, and it's otherwise too close to tell if one is within that margin. Signs are counted likewise. A percentage is null where the mean size is within the margin. Agreement between methods doesn't show that they're right.", "quantities": [{"quantity": "the mean surface energy of its two faces, in J/m²", "methods_and_checks": ["Single points, in VASP unless another code is named, on r²SCAN+rVV10 structures that the learned potential PET-MAD searched, at 0 K with static nuclei. One-shot HSE06 is HSE06's energy and levels on r²SCAN+rVV10's orbitals, without self-consistency. r²SCAN+rVV10's bare surface energies, as means over Wulff shapes, against 17 measured on oxides, nearly all by calorimetry on powders: 28% off on average (our mark is 25%), and 7 are too large in size; the changes between them are 79% off (mark 50%), and 37 of 49 go the right way. This missed our marks. The measurements disagree too: monoclinic ZrO2 has 3.45 J/m² by its heat of solution (Radha et al., 2009), and 1.93 by that of adsorbing water (Drazin and Castro, 2015). r²SCAN+rVV10's shifts of the outer atoms, against 18 from diffraction on TiO2, Al2O3, MgO and ZnO: 64% off on average (our mark is 40%), and 12 are too large in size; 16 of 18 have the right sign. This missed our marks. A search with twice the effort, from another seed, found a lower form, by over 0.02 J/m², in 0 of 40 bare films that keep their phase. The largest gain was 0.00 J/m², or 0% of their mean surface energy. The records give the forms so found, but a film with no such start may have missed as much."], "members": [{"member": "antipolar orthorhombic (Pbca), (011)", "note": "It was cut through a plane of cations, which left at least one face grooved or stepped, with its outer plane only partly filled. Its layers here are equal groups of cations in order of their heights as cut, and one may span two planes.", "r²SCAN+rVV10": 1.804, "r²SCAN": 1.541, "PBEsol": 1.45, "LDA": 1.706, "one-shot HSE06": 1.414}, {"member": "antipolar orthorhombic (Pbca), (201)", "r²SCAN+rVV10": 1.747, "r²SCAN": 1.512, "PBEsol": 1.43, "LDA": 1.678, "one-shot HSE06": 1.432}, {"member": "antipolar orthorhombic (Pbca), (210)", "note": "Its cut leaves two unlike faces.", "r²SCAN+rVV10": 1.954, "r²SCAN": 1.712, "PBEsol": 1.606, "LDA": 1.837, "one-shot HSE06": 1.596}, {"member": "cubic (Fm-3m), (110)", "note": "It keeps its phase only while its symmetry is held.", "r²SCAN+rVV10": 1.785, "r²SCAN": 1.541, "PBEsol": 1.45, "LDA": 1.685, "one-shot HSE06": 1.455, "HSE06": 1.456}, {"member": "monoclinic (P2₁/c), (-101)", "r²SCAN+rVV10": 1.639, "r²SCAN": 1.454, "PBEsol": 1.327, "LDA": 1.496, "one-shot HSE06": 1.355, "HSE06": 1.354}, {"member": "monoclinic (P2₁/c), (011)", "note": "Its cut leaves two unlike faces.", "r²SCAN+rVV10": 1.95, "r²SCAN": 1.726, "PBEsol": 1.636, "LDA": 1.872, "one-shot HSE06": 1.625, "HSE06": 1.624}, {"member": "monoclinic (P2₁/c), (101)", "r²SCAN+rVV10": 1.926, "r²SCAN": 1.694, "PBEsol": 1.609, "LDA": 1.86, "one-shot HSE06": 1.572, "HSE06": 1.573}, {"member": "monoclinic (P2₁/c), (110)", "note": "Its cut leaves two unlike faces.", "r²SCAN+rVV10": 1.884, "r²SCAN": 1.661, "PBEsol": 1.567, "LDA": 1.797, "one-shot HSE06": 1.561, "HSE06": 1.56}, {"member": "non-polar orthorhombic (Pbcn), (011)", "note": "A film that we count as having left this phase is 0.08 J/m² lower in r²SCAN+rVV10. ZrO2's free Pbcn crystal isn't quite a minimum in r²SCAN+rVV10. ", "r²SCAN+rVV10": 1.884, "r²SCAN": 1.694, "PBEsol": 1.522, "LDA": 1.678, "one-shot HSE06": 1.602, "HSE06": 1.596}, {"member": "non-polar orthorhombic (Pbcn), (101)", "note": "ZrO2's free Pbcn crystal isn't quite a minimum in r²SCAN+rVV10. ", "r²SCAN+rVV10": 1.717, "r²SCAN": 1.52, "PBEsol": 1.403, "LDA": 1.599, "one-shot HSE06": 1.47, "HSE06": 1.464}, {"member": "polar orthorhombic (Pca2₁), (011)", "note": "A film that we count as having left this phase is 0.17 J/m² lower in r²SCAN+rVV10. Its faces have over 11 μC/cm² of uncancelled charge. Any faces with which it leaves its phase are passed over, so its faces needn't be those that it has at other thicknesses."}, {"member": "polar orthorhombic (Pca2₁), (101)", "note": "A film that we count as having left this phase is 0.09 J/m² lower in r²SCAN+rVV10. Its faces have over 11 μC/cm² of uncancelled charge."}, {"member": "polar orthorhombic (Pca2₁), (110)", "note": "Its cut leaves two unlike faces.", "r²SCAN+rVV10": 1.959, "r²SCAN": 1.723, "PBEsol": 1.616, "LDA": 1.843, "one-shot HSE06": 1.611, "HSE06": 1.609}, {"member": "tetragonal (P4₂/nmc), (100)", "r²SCAN+rVV10": 1.739, "r²SCAN": 1.495, "PBEsol": 1.389, "LDA": 1.626, "one-shot HSE06": 1.388, "HSE06": 1.385}, {"member": "tetragonal (P4₂/nmc), (112)", "r²SCAN+rVV10": 1.896, "r²SCAN": 1.651, "PBEsol": 1.554, "LDA": 1.815, "one-shot HSE06": 1.538, "HSE06": 1.539}], "agreement": {"margin": 0.02, "all methods": {"on_each_member's_sign": {"agree": 13, "disagree": 0}, "on_each_pair's_order": {"agree": 54, "disagree": 9, "too_close_to_tell": 15}}, "r²SCAN against r²SCAN+rVV10": {"on_each_member's_sign": {"agree": 13, "disagree": 0}, "on_each_pair's_order": {"agree": 65, "disagree": 1, "too_close_to_tell": 12}, "mean_difference": -0.228, "mean_absolute_difference_as_percent_of_the_mean_size": 12.4, "mean_absolute_difference_in_changes_between_members_as_percent_of_their_mean_size": 21.6}, "PBEsol against r²SCAN+rVV10": {"on_each_member's_sign": {"agree": 13, "disagree": 0}, "on_each_pair's_order": {"agree": 65, "disagree": 0, "too_close_to_tell": 13}, "mean_difference": -0.333, "mean_absolute_difference_as_percent_of_the_mean_size": 18.1, "mean_absolute_difference_in_changes_between_members_as_percent_of_their_mean_size": 17.0}, "LDA against r²SCAN+rVV10": {"on_each_member's_sign": {"agree": 13, "disagree": 0}, "on_each_pair's_order": {"agree": 63, "disagree": 2, "too_close_to_tell": 13}, "mean_difference": -0.107, "mean_absolute_difference_as_percent_of_the_mean_size": 5.8, "mean_absolute_difference_in_changes_between_members_as_percent_of_their_mean_size": 32.4}, "one-shot HSE06 against r²SCAN+rVV10": {"on_each_member's_sign": {"agree": 13, "disagree": 0}, "on_each_pair's_order": {"agree": 61, "disagree": 4, "too_close_to_tell": 13}, "mean_difference": -0.328, "mean_absolute_difference_as_percent_of_the_mean_size": 17.9, "mean_absolute_difference_in_changes_between_members_as_percent_of_their_mean_size": 36.1}, "HSE06 against r²SCAN+rVV10": {"on_each_member's_sign": {"agree": 10, "disagree": 0}, "on_each_pair's_order": {"agree": 36, "disagree": 2, "too_close_to_tell": 7}, "mean_difference": -0.322, "mean_absolute_difference_as_percent_of_the_mean_size": 17.5, "mean_absolute_difference_in_changes_between_members_as_percent_of_their_mean_size": 31.6}}}, {"quantity": "the film's energy over the compound's usual crystal, in meV per cation", "methods_and_checks": ["Single points, in VASP unless another code is named, on r²SCAN+rVV10 structures that the learned potential PET-MAD searched, at 0 K with static nuclei. One-shot HSE06 is HSE06's energy and levels on r²SCAN+rVV10's orbitals, without self-consistency. r²SCAN+rVV10's bare surface energies, as means over Wulff shapes, against 17 measured on oxides, nearly all by calorimetry on powders: 28% off on average (our mark is 25%), and 7 are too large in size; the changes between them are 79% off (mark 50%), and 37 of 49 go the right way. This missed our marks. The measurements disagree too: monoclinic ZrO2 has 3.45 J/m² by its heat of solution (Radha et al., 2009), and 1.93 by that of adsorbing water (Drazin and Castro, 2015). r²SCAN+rVV10's shifts of the outer atoms, against 18 from diffraction on TiO2, Al2O3, MgO and ZnO: 64% off on average (our mark is 40%), and 12 are too large in size; 16 of 18 have the right sign. This missed our marks. A search with twice the effort, from another seed, found a lower form, by over 0.02 J/m², in 0 of 40 bare films that keep their phase. The largest gain was 0.00 J/m², or 0% of their mean surface energy. The records give the forms so found, but a film with no such start may have missed as much."], "members": [{"member": "antipolar orthorhombic (Pbca), (011)", "note": "It was cut through a plane of cations, which left at least one face grooved or stepped, with its outer plane only partly filled. Its layers here are equal groups of cations in order of their heights as cut, and one may span two planes.", "r²SCAN+rVV10": 613.7, "r²SCAN": 546.0, "PBEsol": 517.3, "LDA": 586.9, "one-shot HSE06": 518.8}, {"member": "antipolar orthorhombic (Pbca), (201)", "r²SCAN+rVV10": 607.7, "r²SCAN": 547.6, "PBEsol": 521.2, "LDA": 589.8, "one-shot HSE06": 535.4}, {"member": "antipolar orthorhombic (Pbca), (210)", "note": "Its cut leaves two unlike faces.", "r²SCAN+rVV10": 666.2, "r²SCAN": 605.1, "PBEsol": 571.4, "LDA": 633.0, "one-shot HSE06": 581.6}, {"member": "cubic (Fm-3m), (110)", "note": "It keeps its phase only while its symmetry is held.", "r²SCAN+rVV10": 718.9, "r²SCAN": 669.0, "PBEsol": 615.0, "LDA": 643.0, "one-shot HSE06": 647.9, "HSE06": 643.7}, {"member": "monoclinic (P2₁/c), (-101)", "r²SCAN+rVV10": 517.0, "r²SCAN": 458.6, "PBEsol": 418.5, "LDA": 471.8, "one-shot HSE06": 427.5, "HSE06": 427.2}, {"member": "monoclinic (P2₁/c), (011)", "note": "Its cut leaves two unlike faces.", "r²SCAN+rVV10": 659.6, "r²SCAN": 583.8, "PBEsol": 553.2, "LDA": 633.2, "one-shot HSE06": 549.6, "HSE06": 549.3}, {"member": "monoclinic (P2₁/c), (101)", "r²SCAN+rVV10": 713.0, "r²SCAN": 627.0, "PBEsol": 595.8, "LDA": 688.6, "one-shot HSE06": 582.1, "HSE06": 582.3}, {"member": "monoclinic (P2₁/c), (110)", "note": "Its cut leaves two unlike faces.", "r²SCAN+rVV10": 647.3, "r²SCAN": 570.7, "PBEsol": 538.4, "LDA": 617.3, "one-shot HSE06": 536.4, "HSE06": 535.9}, {"member": "non-polar orthorhombic (Pbcn), (011)", "note": "A film that we count as having left this phase is 0.08 J/m² lower in r²SCAN+rVV10. ZrO2's free Pbcn crystal isn't quite a minimum in r²SCAN+rVV10. ", "r²SCAN+rVV10": 787.9, "r²SCAN": 706.3, "PBEsol": 681.1, "LDA": 773.1, "one-shot HSE06": 657.5, "HSE06": 659.0}, {"member": "non-polar orthorhombic (Pbcn), (101)", "note": "ZrO2's free Pbcn crystal isn't quite a minimum in r²SCAN+rVV10. ", "r²SCAN+rVV10": 763.2, "r²SCAN": 675.6, "PBEsol": 666.8, "LDA": 776.3, "one-shot HSE06": 639.9, "HSE06": 641.4}, {"member": "polar orthorhombic (Pca2₁), (011)", "note": "A film that we count as having left this phase is 0.17 J/m² lower in r²SCAN+rVV10. Its faces have over 11 μC/cm² of uncancelled charge. Any faces with which it leaves its phase are passed over, so its faces needn't be those that it has at other thicknesses.", "r²SCAN+rVV10": 692.6, "r²SCAN": 626.6, "PBEsol": 594.2, "LDA": 658.9, "one-shot HSE06": 600.8, "HSE06": 600.2}, {"member": "polar orthorhombic (Pca2₁), (101)", "note": "A film that we count as having left this phase is 0.09 J/m² lower in r²SCAN+rVV10. Its faces have over 11 μC/cm² of uncancelled charge.", "r²SCAN+rVV10": 732.0, "r²SCAN": 666.9, "PBEsol": 632.8, "LDA": 702.0, "one-shot HSE06": 642.6, "HSE06": 642.2}, {"member": "polar orthorhombic (Pca2₁), (110)", "note": "Its cut leaves two unlike faces.", "r²SCAN+rVV10": 683.8, "r²SCAN": 620.8, "PBEsol": 587.9, "LDA": 650.8, "one-shot HSE06": 596.3, "HSE06": 596.0}, {"member": "tetragonal (P4₂/nmc), (100)", "r²SCAN+rVV10": 640.9, "r²SCAN": 578.6, "PBEsol": 541.9, "LDA": 597.1, "one-shot HSE06": 559.5, "HSE06": 557.5}, {"member": "tetragonal (P4₂/nmc), (112)", "r²SCAN+rVV10": 686.1, "r²SCAN": 624.2, "PBEsol": 591.1, "LDA": 653.3, "one-shot HSE06": 603.9, "HSE06": 602.7}], "agreement": {"margin": 3.0, "all methods": {"on_each_member's_sign": {"agree": 15, "disagree": 0}, "on_each_pair's_order": {"agree": 86, "disagree": 14, "too_close_to_tell": 5}}, "r²SCAN against r²SCAN+rVV10": {"on_each_member's_sign": {"agree": 15, "disagree": 0}, "on_each_pair's_order": {"agree": 98, "disagree": 1, "too_close_to_tell": 6}, "mean_difference": -68.2, "mean_absolute_difference_as_percent_of_the_mean_size": 10.1, "mean_absolute_difference_in_changes_between_members_as_percent_of_their_mean_size": 16.3}, "PBEsol against r²SCAN+rVV10": {"on_each_member's_sign": {"agree": 15, "disagree": 0}, "on_each_pair's_order": {"agree": 101, "disagree": 2, "too_close_to_tell": 2}, "mean_difference": -100.0, "mean_absolute_difference_as_percent_of_the_mean_size": 14.8, "mean_absolute_difference_in_changes_between_members_as_percent_of_their_mean_size": 10.7}, "LDA against r²SCAN+rVV10": {"on_each_member's_sign": {"agree": 15, "disagree": 0}, "on_each_pair's_order": {"agree": 97, "disagree": 5, "too_close_to_tell": 3}, "mean_difference": -30.3, "mean_absolute_difference_as_percent_of_the_mean_size": 4.7, "mean_absolute_difference_in_changes_between_members_as_percent_of_their_mean_size": 25.1}, "one-shot HSE06 against r²SCAN+rVV10": {"on_each_member's_sign": {"agree": 15, "disagree": 0}, "on_each_pair's_order": {"agree": 92, "disagree": 9, "too_close_to_tell": 4}, "mean_difference": -96.7, "mean_absolute_difference_as_percent_of_the_mean_size": 14.3, "mean_absolute_difference_in_changes_between_members_as_percent_of_their_mean_size": 29.5}, "HSE06 against r²SCAN+rVV10": {"on_each_member's_sign": {"agree": 12, "disagree": 0}, "on_each_pair's_order": {"agree": 56, "disagree": 5, "too_close_to_tell": 5}, "mean_difference": -100.0, "mean_absolute_difference_as_percent_of_the_mean_size": 14.6, "mean_absolute_difference_in_changes_between_members_as_percent_of_their_mean_size": 29.0}}}, {"quantity": "the film's gap, in eV", "methods_and_checks": ["Single points, in VASP unless another code is named, on r²SCAN+rVV10 structures that the learned potential PET-MAD searched, at 0 K with static nuclei. One-shot HSE06 is HSE06's energy and levels on r²SCAN+rVV10's orbitals, without self-consistency. The crystals' ionisation energies in HSE06, one-shot or self-consistent, against 9 from photoemission on oxides and GaN: 7% off on average (our mark is 10%), and 3 are too large in size; the changes between them are 71% off (mark 50%), and 24 of 27 go the right way. This missed our marks. A search with twice the effort, from another seed, found a lower form, by over 0.02 J/m², in 0 of 40 bare films that keep their phase. The largest gain was 0.00 J/m², or 0% of their mean surface energy. The records give the forms so found, but a film with no such start may have missed as much. One-shot gaps are wider than self-consistent ones by 10% in TiO2, 32% in CeO2, and within 5% of them in our other compounds that had both."], "members": [{"member": "antipolar orthorhombic (Pbca), (011)", "note": "It was cut through a plane of cations, which left at least one face grooved or stepped, with its outer plane only partly filled. Its layers here are equal groups of cations in order of their heights as cut, and one may span two planes.", "r²SCAN+rVV10": 3.92, "one-shot HSE06": 5.14}, {"member": "antipolar orthorhombic (Pbca), (201)", "r²SCAN+rVV10": 4.13, "one-shot HSE06": 5.29}, {"member": "antipolar orthorhombic (Pbca), (210)", "note": "Its cut leaves two unlike faces.", "r²SCAN+rVV10": 3.57, "one-shot HSE06": 4.79}, {"member": "cubic (Fm-3m), (110)", "note": "It keeps its phase only while its symmetry is held.", "r²SCAN+rVV10": 3.37, "one-shot HSE06": 4.57, "HSE06": 4.44}, {"member": "monoclinic (P2₁/c), (-101)", "r²SCAN+rVV10": 4.39, "one-shot HSE06": 5.59, "HSE06": 5.48}, {"member": "monoclinic (P2₁/c), (011)", "note": "Its cut leaves two unlike faces.", "r²SCAN+rVV10": 3.93, "one-shot HSE06": 5.13, "HSE06": 5.02}, {"member": "monoclinic (P2₁/c), (101)", "r²SCAN+rVV10": 4.44, "one-shot HSE06": 5.65, "HSE06": 5.54}, {"member": "monoclinic (P2₁/c), (110)", "note": "Its cut leaves two unlike faces.", "r²SCAN+rVV10": 3.81, "one-shot HSE06": 4.96, "HSE06": 4.82}, {"member": "non-polar orthorhombic (Pbcn), (011)", "note": "A film that we count as having left this phase is 0.08 J/m² lower in r²SCAN+rVV10. ZrO2's free Pbcn crystal isn't quite a minimum in r²SCAN+rVV10. ", "r²SCAN+rVV10": 4.54, "one-shot HSE06": 5.58, "HSE06": 5.44}, {"member": "non-polar orthorhombic (Pbcn), (101)", "note": "ZrO2's free Pbcn crystal isn't quite a minimum in r²SCAN+rVV10. ", "r²SCAN+rVV10": 3.78, "one-shot HSE06": 4.9, "HSE06": 4.73}, {"member": "polar orthorhombic (Pca2₁), (011)", "note": "A film that we count as having left this phase is 0.17 J/m² lower in r²SCAN+rVV10. Its faces have over 11 μC/cm² of uncancelled charge. Any faces with which it leaves its phase are passed over, so its faces needn't be those that it has at other thicknesses.", "r²SCAN+rVV10": 2.74, "one-shot HSE06": 3.87, "HSE06": 3.6}, {"member": "polar orthorhombic (Pca2₁), (101)", "note": "A film that we count as having left this phase is 0.09 J/m² lower in r²SCAN+rVV10. Its faces have over 11 μC/cm² of uncancelled charge.", "r²SCAN+rVV10": 3.15, "one-shot HSE06": 4.34, "HSE06": 4.17}, {"member": "polar orthorhombic (Pca2₁), (110)", "note": "Its cut leaves two unlike faces.", "r²SCAN+rVV10": 3.55, "one-shot HSE06": 4.76, "HSE06": 4.65}, {"member": "tetragonal (P4₂/nmc), (100)", "r²SCAN+rVV10": 3.82, "one-shot HSE06": 4.99, "HSE06": 4.87}, {"member": "tetragonal (P4₂/nmc), (112)", "r²SCAN+rVV10": 3.66, "one-shot HSE06": 4.9, "HSE06": 4.79}], "agreement": {"margin": 0.05, "all methods": {"on_each_member's_sign": {"agree": 15, "disagree": 0}, "on_each_pair's_order": {"agree": 95, "disagree": 2, "too_close_to_tell": 8}}, "one-shot HSE06 against r²SCAN+rVV10": {"on_each_member's_sign": {"agree": 15, "disagree": 0}, "on_each_pair's_order": {"agree": 96, "disagree": 1, "too_close_to_tell": 8}, "mean_difference": 1.18, "mean_absolute_difference_as_percent_of_the_mean_size": 31.1, "mean_absolute_difference_in_changes_between_members_as_percent_of_their_mean_size": 9.9}, "HSE06 against r²SCAN+rVV10": {"on_each_member's_sign": {"agree": 12, "disagree": 0}, "on_each_pair's_order": {"agree": 58, "disagree": 2, "too_close_to_tell": 6}, "mean_difference": 1.03, "mean_absolute_difference_as_percent_of_the_mean_size": 27.4, "mean_absolute_difference_in_changes_between_members_as_percent_of_their_mean_size": 15.7}}}, {"quantity": "the crystal's ionisation energy through the film's faces, as their mean, in eV", "methods_and_checks": ["Single points, in VASP unless another code is named, on r²SCAN+rVV10 structures that the learned potential PET-MAD searched, at 0 K with static nuclei. One-shot HSE06 is HSE06's energy and levels on r²SCAN+rVV10's orbitals, without self-consistency. The crystals' ionisation energies in HSE06, one-shot or self-consistent, against 9 from photoemission on oxides and GaN: 7% off on average (our mark is 10%), and 3 are too large in size; the changes between them are 71% off (mark 50%), and 24 of 27 go the right way. This missed our marks. A search with twice the effort, from another seed, found a lower form, by over 0.02 J/m², in 0 of 40 bare films that keep their phase. The largest gain was 0.00 J/m², or 0% of their mean surface energy. The records give the forms so found, but a film with no such start may have missed as much. One-shot gaps are wider than self-consistent ones by 10% in TiO2, 32% in CeO2, and within 5% of them in our other compounds that had both."], "members": [{"member": "antipolar orthorhombic (Pbca), (011)", "note": "It was cut through a plane of cations, which left at least one face grooved or stepped, with its outer plane only partly filled. Its layers here are equal groups of cations in order of their heights as cut, and one may span two planes.", "r²SCAN+rVV10": 7.07, "one-shot HSE06": 7.82}, {"member": "antipolar orthorhombic (Pbca), (201)", "r²SCAN+rVV10": 6.35, "one-shot HSE06": 7.1}, {"member": "antipolar orthorhombic (Pbca), (210)", "note": "Its cut leaves two unlike faces.", "r²SCAN+rVV10": 6.31, "one-shot HSE06": 7.06}, {"member": "cubic (Fm-3m), (110)", "note": "It keeps its phase only while its symmetry is held.", "r²SCAN+rVV10": 5.61, "one-shot HSE06": 6.31, "HSE06": 6.24}, {"member": "monoclinic (P2₁/c), (-101)", "r²SCAN+rVV10": 6.69, "one-shot HSE06": 7.42, "HSE06": 7.34}, {"member": "monoclinic (P2₁/c), (011)", "note": "Its cut leaves two unlike faces.", "r²SCAN+rVV10": 6.49, "one-shot HSE06": 7.21, "HSE06": 7.14}, {"member": "monoclinic (P2₁/c), (101)", "r²SCAN+rVV10": 6.23, "one-shot HSE06": 6.96, "HSE06": 6.89}, {"member": "monoclinic (P2₁/c), (110)", "note": "Its cut leaves two unlike faces.", "r²SCAN+rVV10": 6.15, "one-shot HSE06": 6.88, "HSE06": 6.8}, {"member": "non-polar orthorhombic (Pbcn), (011)", "note": "A film that we count as having left this phase is 0.08 J/m² lower in r²SCAN+rVV10. ZrO2's free Pbcn crystal isn't quite a minimum in r²SCAN+rVV10. ", "r²SCAN+rVV10": 6.45, "one-shot HSE06": 7.2, "HSE06": 7.11}, {"member": "non-polar orthorhombic (Pbcn), (101)", "note": "ZrO2's free Pbcn crystal isn't quite a minimum in r²SCAN+rVV10. ", "r²SCAN+rVV10": 6.48, "one-shot HSE06": 7.23, "HSE06": 7.18}, {"member": "polar orthorhombic (Pca2₁), (011)", "note": "A film that we count as having left this phase is 0.17 J/m² lower in r²SCAN+rVV10. Its faces have over 11 μC/cm² of uncancelled charge. Any faces with which it leaves its phase are passed over, so its faces needn't be those that it has at other thicknesses."}, {"member": "polar orthorhombic (Pca2₁), (101)", "note": "A film that we count as having left this phase is 0.09 J/m² lower in r²SCAN+rVV10. Its faces have over 11 μC/cm² of uncancelled charge."}, {"member": "polar orthorhombic (Pca2₁), (110)", "note": "Its cut leaves two unlike faces.", "r²SCAN+rVV10": 6.18, "one-shot HSE06": 6.92, "HSE06": 6.86}, {"member": "tetragonal (P4₂/nmc), (100)", "r²SCAN+rVV10": 6.13, "one-shot HSE06": 6.85, "HSE06": 6.78}, {"member": "tetragonal (P4₂/nmc), (112)", "r²SCAN+rVV10": 7.17, "one-shot HSE06": 7.89, "HSE06": 7.87}], "agreement": {"margin": 0.05, "all methods": {"on_each_member's_sign": {"agree": 13, "disagree": 0}, "on_each_pair's_order": {"agree": 70, "disagree": 0, "too_close_to_tell": 8}}, "one-shot HSE06 against r²SCAN+rVV10": {"on_each_member's_sign": {"agree": 13, "disagree": 0}, "on_each_pair's_order": {"agree": 70, "disagree": 0, "too_close_to_tell": 8}, "mean_difference": 0.734, "mean_absolute_difference_as_percent_of_the_mean_size": 11.5, "mean_absolute_difference_in_changes_between_members_as_percent_of_their_mean_size": 4.0}, "HSE06 against r²SCAN+rVV10": {"on_each_member's_sign": {"agree": 10, "disagree": 0}, "on_each_pair's_order": {"agree": 38, "disagree": 0, "too_close_to_tell": 7}, "mean_difference": 0.663, "mean_absolute_difference_as_percent_of_the_mean_size": 10.4, "mean_absolute_difference_in_changes_between_members_as_percent_of_their_mean_size": 5.6}}}, {"quantity": "the mean surface stress, in N/m", "methods_and_checks": ["Single points, in VASP unless another code is named, on r²SCAN+rVV10 structures that the learned potential PET-MAD searched, at 0 K with static nuclei. One-shot HSE06 is HSE06's energy and levels on r²SCAN+rVV10's orbitals, without self-consistency. It hasn't been checked against measurements. A search with twice the effort, from another seed, found a lower form, by over 0.02 J/m², in 0 of 40 bare films that keep their phase. The largest gain was 0.00 J/m², or 0% of their mean surface energy. The records give the forms so found, but a film with no such start may have missed as much."], "members": [{"member": "antipolar orthorhombic (Pbca), (011)", "note": "It was cut through a plane of cations, which left at least one face grooved or stepped, with its outer plane only partly filled. Its layers here are equal groups of cations in order of their heights as cut, and one may span two planes.", "r²SCAN+rVV10": 1.57}, {"member": "antipolar orthorhombic (Pbca), (201)", "r²SCAN+rVV10": 3.23}, {"member": "antipolar orthorhombic (Pbca), (210)", "note": "Its cut leaves two unlike faces.", "r²SCAN+rVV10": 0.9}, {"member": "cubic (Fm-3m), (110)", "note": "It keeps its phase only while its symmetry is held.", "r²SCAN+rVV10": 1.85}, {"member": "monoclinic (P2₁/c), (-101)", "r²SCAN+rVV10": -1.21}, {"member": "monoclinic (P2₁/c), (011)", "note": "Its cut leaves two unlike faces.", "r²SCAN+rVV10": 1.62}, {"member": "monoclinic (P2₁/c), (101)", "r²SCAN+rVV10": 0.85}, {"member": "monoclinic (P2₁/c), (110)", "note": "Its cut leaves two unlike faces.", "r²SCAN+rVV10": 1.78}, {"member": "non-polar orthorhombic (Pbcn), (011)", "note": "A film that we count as having left this phase is 0.08 J/m² lower in r²SCAN+rVV10. ZrO2's free Pbcn crystal isn't quite a minimum in r²SCAN+rVV10. ", "r²SCAN+rVV10": -1.28}, {"member": "non-polar orthorhombic (Pbcn), (101)", "note": "ZrO2's free Pbcn crystal isn't quite a minimum in r²SCAN+rVV10. ", "r²SCAN+rVV10": 3.88}, {"member": "polar orthorhombic (Pca2₁), (011)", "note": "A film that we count as having left this phase is 0.17 J/m² lower in r²SCAN+rVV10. Its faces have over 11 μC/cm² of uncancelled charge. Any faces with which it leaves its phase are passed over, so its faces needn't be those that it has at other thicknesses."}, {"member": "polar orthorhombic (Pca2₁), (101)", "note": "A film that we count as having left this phase is 0.09 J/m² lower in r²SCAN+rVV10. Its faces have over 11 μC/cm² of uncancelled charge."}, {"member": "polar orthorhombic (Pca2₁), (110)", "note": "Its cut leaves two unlike faces.", "r²SCAN+rVV10": 0.83}, {"member": "tetragonal (P4₂/nmc), (100)", "r²SCAN+rVV10": 2.49}, {"member": "tetragonal (P4₂/nmc), (112)", "r²SCAN+rVV10": 2.14}]}, {"quantity": "the vacuum's level beside the polarisation's negative face, over that beside its positive one, in eV", "methods_and_checks": ["Single points, in VASP unless another code is named, on r²SCAN+rVV10 structures that the learned potential PET-MAD searched, at 0 K with static nuclei. One-shot HSE06 is HSE06's energy and levels on r²SCAN+rVV10's orbitals, without self-consistency. It hasn't been checked against measurements. A search with twice the effort, from another seed, found a lower form, by over 0.02 J/m², in 0 of 40 bare films that keep their phase. The largest gain was 0.00 J/m², or 0% of their mean surface energy. The records give the forms so found, but a film with no such start may have missed as much."], "members": [{"member": "polar orthorhombic (Pca2₁), (011)", "note": "A film that we count as having left this phase is 0.17 J/m² lower in r²SCAN+rVV10. Its faces have over 11 μC/cm² of uncancelled charge. Any faces with which it leaves its phase are passed over, so its faces needn't be those that it has at other thicknesses.", "r²SCAN+rVV10": 1.62, "r²SCAN": 1.64, "PBEsol": 1.48, "LDA": 1.49}, {"member": "polar orthorhombic (Pca2₁), (101)", "note": "A film that we count as having left this phase is 0.09 J/m² lower in r²SCAN+rVV10. Its faces have over 11 μC/cm² of uncancelled charge.", "r²SCAN+rVV10": 1.8, "r²SCAN": 1.8, "PBEsol": 1.66, "LDA": 1.67}], "agreement": {"margin": 0.05, "all methods": {"on_each_member's_sign": {"agree": 2, "disagree": 0}, "on_each_pair's_order": {"agree": 1, "disagree": 0}}, "r²SCAN against r²SCAN+rVV10": {"on_each_member's_sign": {"agree": 2, "disagree": 0}, "on_each_pair's_order": {"agree": 1, "disagree": 0}, "mean_difference": 0.01, "mean_absolute_difference_as_percent_of_the_mean_size": 0.6, "mean_absolute_difference_in_changes_between_members_as_percent_of_their_mean_size": 11.1}, "PBEsol against r²SCAN+rVV10": {"on_each_member's_sign": {"agree": 2, "disagree": 0}, "on_each_pair's_order": {"agree": 1, "disagree": 0}, "mean_difference": -0.14, "mean_absolute_difference_as_percent_of_the_mean_size": 8.2, "mean_absolute_difference_in_changes_between_members_as_percent_of_their_mean_size": 0.0}, "LDA against r²SCAN+rVV10": {"on_each_member's_sign": {"agree": 2, "disagree": 0}, "on_each_pair's_order": {"agree": 1, "disagree": 0}, "mean_difference": -0.13, "mean_absolute_difference_as_percent_of_the_mean_size": 7.6, "mean_absolute_difference_in_changes_between_members_as_percent_of_their_mean_size": 0.0}}}, {"quantity": "the polar shift in the film's middle, as a percentage of the crystal's", "methods_and_checks": ["Single points, in VASP unless another code is named, on r²SCAN+rVV10 structures that the learned potential PET-MAD searched, at 0 K with static nuclei. One-shot HSE06 is HSE06's energy and levels on r²SCAN+rVV10's orbitals, without self-consistency. It hasn't been checked against measurements. A search with twice the effort, from another seed, found a lower form, by over 0.02 J/m², in 0 of 40 bare films that keep their phase. The largest gain was 0.00 J/m², or 0% of their mean surface energy. The records give the forms so found, but a film with no such start may have missed as much."], "members": [{"member": "polar orthorhombic (Pca2₁), (011)", "note": "A film that we count as having left this phase is 0.17 J/m² lower in r²SCAN+rVV10. Its faces have over 11 μC/cm² of uncancelled charge. Any faces with which it leaves its phase are passed over, so its faces needn't be those that it has at other thicknesses.", "r²SCAN+rVV10": 63.0}, {"member": "polar orthorhombic (Pca2₁), (101)", "note": "A film that we count as having left this phase is 0.09 J/m² lower in r²SCAN+rVV10. Its faces have over 11 μC/cm² of uncancelled charge.", "r²SCAN+rVV10": 55.0}, {"member": "polar orthorhombic (Pca2₁), (110)", "note": "Its cut leaves two unlike faces.", "r²SCAN+rVV10": 99.0}]}]}